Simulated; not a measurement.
{"formula": "Y4Ag3", "space_group": "I4/mmm", "property": "magnetic ground state among collinear orders", "method": {"name": "r²SCAN", "program": "dft", "known_error": "On metals with no moment on V to Ni or in an f shell in our tests, it told rightly whether a magnet has a net moment or is an antiferromagnet in 4 of 7, gave moments to 7 of 18 that have no magnetic order, and made weak magnets' moments several times too large. Its competing phases and elements may have used any of our builds. Put on one zero, their energies agreed within 0.13 meV per atom in nine of ten, but about one magnetic run in fifty ended in another state."}, "notes": ["The moments are spins alone, and a site's is that within a sphere whose radius is about 0.4 of its atom's shortest bond.", "A label such as Y1 counts that element's sites, in the structure's order.", "The polarisation is averaged over about 0.1 eV.", "r²SCAN can give a metal moments that are too large, or that the real one lacks, and can choose the wrong order."], "caution": "Some of these results are doubtful; see the notes after them.", "values": {"magnetic_order": "ferromagnetic", "kind_of_order_is_decided_in_this_method": false, "net_moment_μB_per_formula_unit": 2.41, "magnetisation_T": 0.16, "site_moments_μB": {"Y1": 0.24, "Y2": 0.3}, "spin_polarisation_at_fermi_level_percent": 22, "list_of_orders": [{"order": "spins opposed in none of the Y1–Y2 pairs at 3.58 Å, none of the Y2–Y2 pairs at 3.59 Å and all of the Y1–Y1 pairs at 5.35 Å", "energy_meV_per_magnetic_atom": -1.4}, {"order": "parallel spins", "energy_meV_per_magnetic_atom": 0}, {"order": "spins opposed in none of the Y1–Y2 pairs at 3.58 Å, all of the Y2–Y2 pairs at 3.59 Å and none of the Y1–Y1 pairs at 5.35 Å", "energy_meV_per_magnetic_atom": 4.4}]}, "structure": {"cell": {"a": 3.684, "c": 26.304}, "sites": [["Y", "4e", 0, 0, 0.1613], ["Y", "4e", 0, 0, 0.4318], ["Ag", "2a", 0, 0, 0], ["Ag", "4e", 0, 0, 0.278]], "relaxed_in": "r²SCAN", "starting_structure": "a calculated one from the Alexandria database"}, "ground_state": {"method": "r²SCAN", "program": "dft", "energy_above_hull_meV_per_atom": 70}, "notes_on_the_results": {"notes": ["By their coarse meshes of k-points, the list's energies can be several meV off.", "The magnetic order is undecided, since the lowest states are too close to rank with confidence. One of them has opposed spins and no net moment, and the values are for another.", "This is the lowest state found from 17 collinear starts. The list's distances and energies, per Y, are from rougher runs with fewer k-points, on the structure relaxed from parallel spins. With the full k-points, and relaxed only where that promised a gain, the best other state lies 1.5 meV per Y higher. The list leaves out further states, from +8.6 up."]}}